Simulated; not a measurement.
{"formula": "CoFe3Sb2(PO4)6", "space_group": "R3", "property": "refractive index and optical absorption", "method": {"name": "r²SCAN+U by independent particles, moved to HSE06's gap, without excitons, local fields, phonons or spin–orbit coupling", "program": "dft", "known_error": "We have no test on magnets, and in our tests on 54 other crystals with direct gaps over 1.2 eV, it missed the refractive index measured below the gap by 3% on average."}, "notes": ["In a magnet one shift for all transitions is crude, and those within an ion's own shell, which colour many such crystals, are missing. If p, d or f levels of Sb form a band edge, spin–orbit coupling mixes them, which can brighten a weak or forbidden transition, though not one that parity forbids.", "Spin–orbit coupling, which is left out, narrows the band gap by an estimated 0.06 eV, and may move the onsets by as much.", "The onsets share the error of HSE06's gap. In our tests on 44 magnetic insulators of 3d metals, HSE06 missed the measured gap, mostly an edge of absorption, by 0.7 eV on average, and was usually too wide.", "The remaining notes are on the crystal's structure and ground state.", "In our tests on oxides, the gap in r²SCAN with a U missed measured ones by 0.5 eV on average, and was about as often too wide as too narrow.", "r²SCAN+U can choose the wrong magnetic order, or give one to a crystal that really has none."], "caution": "The crystal's structure or ground state is in some doubt; see the notes after the results.", "structure": {"cell": {"a": 8.559, "c": 22.324}, "sites": [["Co", "3a", 0, 0, 0.0129], ["Fe", "3a", 0, 0, 0.207], ["Fe", "3a", 0, 0, 0.5097], ["Fe", "3a", 0, 0, 0.7075], ["Sb", "3a", 0, 0, 0.3716], ["Sb", "3a", 0, 0, 0.8775], ["P", "9b", 0.0016, 0.2906, 0.1025], ["P", "9b", -0.0008, 0.7081, 0.6033], ["O", "9b", 0.0422, 0.2174, 0.0453], ["O", "9b", 0.0221, 0.8137, 0.5457], ["O", "9b", -0.0047, 0.816, 0.2652], ["O", "9b", 0.0377, 0.1989, 0.7649], ["O", "9b", 0.149, 0.6894, 0.3261], ["O", "9b", 0.1338, 0.4747, 0.8261], ["O", "9b", 0.1653, 0.4937, 0.1038], ["O", "9b", 0.1864, 0.7091, 0.6074]], "relaxed_in": "r²SCAN+U (U = 2.3 eV on Co and 2.5 eV on Fe)", "starting_structure": "a calculated one from the Materials Project"}, "values": {"refractive_index_at_long_wavelengths": 1.84, "electronic_permittivity": 3.37, "refractive_index_at_589_nm": 1.91, "refractive_index_at_589_nm_by_polarisation": {"across c": 1.9, "along c": 1.91}, "birefringence_at_long_wavelengths": 0.021, "birefringence_at_589_nm": 0.008, "abbe_number": null, "onset_of_direct_absorption_at_1_per_μm_eV": 2.78, "onset_above_band_gap_eV": 0.04, "onset_of_direct_absorption_at_10_per_μm_eV": 4.25, "direct_absorption_at_589_nm_per_μm": 0, "efficiency_of_an_ideal_solar_cell_0.5_μm_thick_by_direct_absorption_percent": 7.3}, "ground_state": {"method": "r²SCAN+U", "program": "dft", "energy_above_hull_meV_per_atom": 73, "magnetic_order": "ferrimagnetic", "kind_of_order_is_decided_in_this_method": false}, "notes_on_the_results": {"notes": ["Every transition is moved up by 1.21 eV, which makes the least direct gap 2.74 eV, as in HSE06. That is also its band gap.", "The transition across r²SCAN+U's least direct gap, at Γ, is weak: its Kane energy 2|p|²/m is 0.05 eV, as a mean over polarisations (0.07 across c and 0.00 along c). That is summed over the 2 transitions within about 0.03 eV of the lowest. The first transition at that point whose mean Kane energy is 1 eV or more lies 2.50 eV higher.", "The polarisations' onsets lie close together: their spread, from where one reaches 1 per μm to where all do, is 0.06 eV.", "Up to 10 eV, the mean ε₂, smoothed by 0.1 eV, has 5 peaks, of which the lowest in energy and the most prominent are 0.71 at 3.2 eV, 2.1 at 4.8 eV, 2.9 at 5.9 eV and 2.1 at 8.7 eV.", "The mean index rises by 0.0774 from 656 to 486 nm, for an Abbe number of 11.7, which doesn't count, since the crystal absorbs at or near those wavelengths.", "Sunlight (AM1.5G) offers 3.6 mA/cm² above the band gap of 2.74 eV, of which a film 500 nm thick on a mirror, with no reflection at its front, absorbs 3.3. With only the radiative loss of a perfect absorber with that gap, a film's efficiency would be 7.3%.", "The remaining notes are on the crystal's structure and ground state.", "The crystal's relaxation moved far from the starting structure."]}, "run_times": {"this_property": ["HSE06 single point with band energies (36 atoms, 16 k-points, bands at 4 k-points, spin-polarised): 2.5 min on 16 vCPUs (AMD EPYC).", "r²SCAN+U single point with independent-particle optics (36 atoms, 98 k-points, 258 bands, k·p interpolation between the k-points, spin-polarised): 2.2 min on 16 vCPUs (AMD EPYC).", "r²SCAN+U single point with independent-particle optics (36 atoms, 98 k-points, 1 k-point for the optics, 70 empty bands, spin-polarised): 1.7 min on 16 vCPUs (AMD EPYC).", "Together these used 1.7 vCPU-hours."]}}